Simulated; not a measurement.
{"material": "C2/m TaTe₂(20-1) on Pmmn Cu₃Al(001)", "family": "joints between two conductors", "design": {"substrate": "Cu3Al", "film": "TaTe2", "fit": 1}, "method": "One abrupt interface between two stoichiometric slabs in vacuum, at 0 K, with the film strained to the substrate. Indices are on the axes of each space group's standard setting. Each crystal was relaxed beforehand in r²SCAN+rVV10 in VASP. The learned potential PET-MAD ranked its faces and endings, and with D3 chose the arrangement, and but for magnetic metals and some other magnets set the film's thinning and inner displacements and each slab's far face, which DFT holds as they are. r²SCAN+rVV10 in our DFT code (PAW, 480 eV, dipole correction) relaxed up to 6 Å on each side of the interface, and the same atoms of each slab alone, for up to three pairs of endings. The values are those of the pair with the highest work of separation less the cost of its two cuts, which is the potential's less what the bare slabs gain in DFT.", "check_against_measurements": {"summary": "The works were compared with published values for 30 pairs. The 6 pairs of solid elements, whose values rest on estimated surface energies, were 0.27 J/m² off (root mean square), but the 24 of a metal on a carbide, nitride or boride, mostly measured as liquid drops and then raised by 28% (the median by which the solid metals' calculated surface energies exceed their liquids' measured surface tensions), were 1.3 J/m² too high on average, and their differences hardly beat predicting none (1.15 against 1.26 J/m²). The work functions of 41 faces, nearly all of elements, were 0.31 eV off, and 0.11 eV too low on average. Works between other compounds, and the distance, are unchecked. About a fifth of the library was added after this comparison: most of its magnets, ordered alloys and semimetals, every crystal of over 24 atoms, and those with Pr, Nd or a noble gas.", "properties": {"work of separation": {"bar": "missed, with an error in a change of 1.18 J/m², against a bar of 0.45 and 1.44 for predicting no change", "least_change_taken_as_resolved": "1.45 J/m²"}, "contact potential": {"bar": "missed, with an error in a change of 0.41 eV, against a bar of 0.30 and 0.82 for predicting no change", "least_change_taken_as_resolved": "0.45 eV"}}}, "warnings": ["Nothing tests how far the two crystals would react in time, or whether this interface could be grown. Other faces, endings or oxygen contents can give very different values."], "caution": "Some of these results are doubtful; see the notes after them.", "substrate": {"formula": "Cu3Al", "space_group": "Pmmn", "lattice_lengths_A": [4.175, 5.096, 4.498], "face": "(001)", "cells_in_the_ending": 1, "outer_planes_before_relaxing": "Cu₂, CuAl at 0.8 Å, CuAl at 2.3 Å", "on_the_relaxed_bare_face": "each element's outermost atom lies at a depth of 0.0 Å for Cu and 0.6 Å for Al", "bare_work_function_eV": 4.83}, "film": {"formula": "TaTe2", "space_group": "C2/m", "lattice_lengths_A": [14.91, 3.671, 9.456], "face": "(20-1)", "cells_in_the_ending": 1, "outer_planes_before_relaxing": "Te₂, Te at 0.6 Å, Ta₃ at 2.0 Å", "on_the_relaxed_bare_face": "each element's outermost atom lies at a depth of 0.0 Å for Te and 1.9 Å for Ta", "note": "The lattice lengths are the unstrained crystal's, and the bare levels the strained film's.", "bare_work_function_eV": 4.96}, "fit": "3 cells of TaTe₂(20-1) on 5 of Cu₃Al(001), with [1-12] along [2-10], in 106.4 Å² and 174 atoms; the film is strained by +1.4% and −1.6% in the plane and +0.4% along its normal", "values": {"work_of_separation_J_per_m2": 0.82, "shortest_distance_across_A": 2.56, "contact_potential_eV": 0.13}, "standard_errors": {}, "definitions": {"work_of_separation_J_per_m2": "The energy to part the interface into two relaxed slabs, with the film still strained.", "shortest_distance_across_A": "The shortest distance between an atom of the substrate and one of the film.", "contact_potential_eV": "The film's work function less the substrate's, on the bare faces that join."}, "search": ["the learned potential PET-MAD, with D3's dispersion, relaxed 32 placings of 2 pairs of endings, and has a work of separation of 1.32 J/m² for this one", "Cu₃Al ends, before relaxing and in one cell of its face, in Cu₂, CuAl at 0.8 Å, CuAl at 2.3 Å", "TaTe₂ ends, before relaxing and in one cell of its face, in Te₂, Te at 0.6 Å, Ta₃ at 2.0 Å"], "other_endings": ["in the same DFT with Cu₃Al ending in CuAl, Cu₂ at 0.8 Å, Cu₂ at 2.2 Å, which ranks 0.12 J/m² behind: contact potential +0.45 eV and work of separation 0.72 J/m², with a bare work function of 4.51 eV for Cu₃Al and Te–Cu nearest across (its joined cell's furthest atom, of Ta, moved 0.38 Å)"], "bonding": "shortest distance across 2.56 Å (Te–Cu, the film's atom first); contacts within 1.17 times their covalent radii and 0.7 Å of both atoms' shortest: Te–Cu 16.0 per nm² at 2.56–3.15 Å", "structure": {"cell_A": [[-8.35, 5.096, 0.0], [-4.175, -10.192, 0.0], [0.0, 0.0, 38.4]], "symbols": "Cu Cu Cu Al Al Cu Cu Cu Cu Cu Cu Al Al Cu Cu Cu Cu Cu Cu Al Al Cu Cu Cu Cu Cu Cu Al Al Cu Cu Cu Cu Cu Cu Al Al Cu Cu Cu Cu Cu Cu Al Al Cu Cu Cu Cu Cu Cu Al Al Cu Cu Cu Cu Cu Cu Al Al Cu Cu Cu Cu Cu Cu Al Al Cu Cu Cu Cu Cu Cu Al Al Cu Cu Cu Cu Cu Cu Al Al Cu Cu Cu Cu Cu Cu Al Al Cu Cu Cu Cu Cu Cu Al Al Cu Cu Cu Cu Cu Cu Al Al Cu Cu Cu Cu Cu Cu Al Al Cu Cu Cu Te Te Te Ta Ta Ta Te Te Te Te Te Te Ta Ta Ta Te Te Te Te Te Te Ta Ta Ta Te Te Te Te Te Te Ta Ta Ta Te Te Te Te Te Te Ta Ta Ta Te Te Te Te Te Te Ta Ta Ta Te Te Te", "substrate_atoms": 120, "positions_from_the_learned_potential_A": [[-6.26, -3.83, 6.91], [-6.26, -1.27, 6.91], [-8.35, -5.1, 7.52], [-8.35, -2.55, 7.44], [-6.26, -5.1, 9.06], [-6.26, -2.55, 9.07], [-8.35, -3.81, 9.76], [-8.35, -1.28, 9.76], [-6.26, -3.82, 11.24], [-6.26, -1.28, 11.24], [-8.35, -5.1, 11.97], [-8.35, -2.55, 11.98], [-6.26, -5.1, 13.44], [-6.26, -2.55, 13.45], [-8.35, -3.83, 14.18], [-8.35, -1.27, 14.18], [-6.25, -3.81, 15.65], [-6.25, -1.27, 15.65], [-8.36, -5.11, 16.35], [-8.35, -2.52, 16.36], [-6.25, -5.11, 17.84], [-6.28, -2.54, 17.9], [-8.37, -3.84, 18.42], [-8.36, -1.26, 18.56], [-6.26, 1.26, 6.91], [-10.44, -6.36, 6.91], [-8.35, -0.0, 7.52], [-8.35, 2.55, 7.44], [-6.26, -0.0, 9.06], [-6.26, 2.55, 9.07], [-8.35, 1.28, 9.76], [-8.35, 3.81, 9.76], [-6.26, 1.28, 11.24], [-6.26, 3.82, 11.24], [-8.35, -0.0, 11.97], [-8.35, 2.55, 11.98], [-6.26, -0.0, 13.44], [-6.26, 2.55, 13.45], [-8.35, 1.28, 14.19], [-8.35, 3.83, 14.2], [-6.27, 1.27, 15.65], [-6.28, 3.81, 15.66], [-8.35, 0.0, 16.36], [-8.35, 2.54, 16.43], [-6.25, 0.02, 17.87], [-6.27, 2.54, 17.93], [-8.33, 1.22, 18.6], [-8.36, 3.83, 18.61], [-2.09, -3.83, 6.91], [-2.09, -1.27, 6.91], [-4.18, -5.1, 7.52], [-4.18, -2.55, 7.44], [-10.44, -0.0, 9.06], [-2.09, -2.55, 9.07], [-4.18, -3.81, 9.76], [-4.18, -1.28, 9.76], [-2.09, -3.82, 11.24], [-2.09, -1.28, 11.24], [-4.18, -5.1, 11.97], [-4.18, -2.55, 11.98], [-2.09, -5.1, 13.44], [-2.09, -2.55, 13.45], [-4.17, -3.83, 14.19], [-4.17, -1.27, 14.19], [-2.09, -3.82, 15.66], [-2.08, -1.28, 15.67], [-4.17, -5.1, 16.38], [-4.16, -2.54, 16.39], [-10.44, -0.0, 17.91], [-2.08, -2.56, 17.96], [-4.18, -3.85, 18.53], [-4.17, -1.26, 18.56], [-2.09, 1.26, 6.91], [-6.26, -6.36, 6.91], [-4.18, -0.0, 7.52], [-8.35, -7.64, 7.44], [-2.09, -0.0, 9.06], [-6.26, -7.65, 9.07], [-4.18, 1.28, 9.76], [-8.35, -6.38, 9.76], [-6.26, -8.92, 11.24], [-6.26, -6.37, 11.24], [-4.18, -0.0, 11.97], [-4.18, 2.55, 11.98], [-2.09, -0.0, 13.44], [-6.26, -7.64, 13.45], [-4.18, 1.27, 14.19], [-8.36, -6.37, 14.19], [-6.26, -8.92, 15.64], [-6.27, -6.37, 15.64], [-4.17, 0.0, 16.37], [-4.18, 2.53, 16.41], [-2.1, 0.04, 17.86], [-6.27, -7.64, 17.9], [-4.18, 1.24, 18.58], [-8.37, -6.37, 18.52], [-10.44, -3.83, 6.91], [-10.44, -1.27, 6.91], [-8.35, 5.09, 7.52], [-4.18, -7.64, 7.44], [-10.44, -5.1, 9.06], [-10.44, -2.55, 9.07], [-4.18, -8.91, 9.76], [-4.18, -6.38, 9.76], [-10.44, -3.82, 11.24], [-10.44, -1.28, 11.24], [0.0, 0.0, 11.97], [-4.18, -7.64, 11.98], [-10.44, -5.1, 13.44], [-10.44, -2.55, 13.45], [-4.17, -8.92, 14.2], [-4.18, -6.37, 14.2], [-10.44, -3.81, 15.64], [-10.44, -1.26, 15.65], [-0.01, 0.0, 16.41], [-4.18, -7.63, 16.44], [-10.48, -5.06, 17.84], [-10.46, -2.54, 17.91], [-4.22, -8.91, 18.59], [-4.15, -6.35, 18.65], [-7.31, -4.13, 31.49], [-3.73, -3.51, 31.44], [-9.66, -1.27, 30.98], [-7.24, -2.19, 29.57], [-5.35, -4.85, 29.51], [-2.04, -4.1, 29.45], [-7.98, 0.09, 28.07], [-5.55, -2.79, 27.59], [-3.38, -5.54, 27.54], [-9.53, -1.11, 24.23], [-7.39, -4.07, 24.63], [-3.68, -3.54, 24.48], [-1.57, -3.76, 22.68], [-6.32, 1.93, 22.68], [-5.6, -4.58, 22.62], [-3.3, -5.54, 21.17], [-7.92, 0.19, 21.09], [-5.61, -2.68, 20.56], [-4.53, 2.67, 31.49], [-5.12, -6.91, 31.44], [-11.05, -4.67, 30.98], [-8.63, -5.59, 29.57], [-6.74, -8.24, 29.51], [-3.43, -7.5, 29.45], [-9.38, -3.31, 28.07], [-6.94, -6.19, 27.59], [-4.78, -8.94, 27.54], [-11.01, -4.68, 24.63], [-8.8, -7.34, 24.65], [-4.87, -6.81, 24.28], [-11.04, -2.83, 22.7], [-7.51, -2.3, 22.58], [-6.93, -7.71, 22.74], [-4.77, -8.82, 21.12], [-9.3, -3.2, 20.7], [-7.04, -5.99, 20.73], [-5.92, -0.73, 31.49], [-2.34, -0.11, 31.44], [-8.27, 2.12, 30.98], [-5.85, 1.21, 29.57], [-3.96, -1.45, 29.51], [-0.65, -0.7, 29.45], [-6.59, 3.48, 28.07], [-4.15, 0.61, 27.59], [-1.99, -2.15, 27.54], [-8.26, 2.25, 24.66], [-5.93, -0.57, 24.14], [-2.25, -0.0, 24.05], [-8.27, 4.15, 22.61], [-9.05, -5.31, 22.65], [-3.94, -1.72, 22.52], [-1.82, -1.98, 20.67], [-6.46, 3.63, 20.58], [-4.26, 0.78, 21.13]], "relaxed_positions_A": [[-6.26, -3.83, 6.91], [-6.26, -1.27, 6.91], [-8.35, -5.1, 7.52], [-8.35, -2.55, 7.44], [-6.26, -5.1, 9.06], [-6.26, -2.55, 9.07], [-8.35, -3.81, 9.76], [-8.35, -1.28, 9.76], [-6.26, -3.82, 11.24], [-6.26, -1.28, 11.24], [-8.35, -5.1, 11.97], [-8.35, -2.55, 11.98], [-6.26, -5.1, 13.44], [-6.26, -2.55, 13.45], [-8.34, -3.83, 14.21], [-8.35, -1.26, 14.21], [-6.25, -3.8, 15.66], [-6.24, -1.28, 15.66], [-8.35, -5.1, 16.38], [-8.34, -2.52, 16.39], [-6.22, -5.11, 17.85], [-6.29, -2.54, 17.97], [-8.37, -3.83, 18.46], [-8.36, -1.25, 18.59], [-6.26, 1.26, 6.91], [-10.44, -6.36, 6.91], [-8.35, -0.0, 7.52], [-8.35, 2.55, 7.44], [-6.26, -0.0, 9.06], [-6.26, 2.55, 9.07], [-8.35, 1.28, 9.76], [-8.35, 3.81, 9.76], [-6.26, 1.28, 11.24], [-6.26, 3.82, 11.24], [-8.35, 0.0, 11.97], [-8.35, 2.55, 11.98], [-6.26, 0.0, 13.44], [-6.26, 2.55, 13.45], [-8.35, 1.29, 14.21], [-8.36, 3.82, 14.24], [-6.27, 1.29, 15.63], [-6.29, 3.81, 15.68], [-8.35, 0.01, 16.38], [-8.36, 2.54, 16.49], [-6.26, 0.03, 17.85], [-6.25, 2.55, 17.97], [-8.32, 1.23, 18.67], [-8.34, 3.84, 18.67], [-2.09, -3.83, 6.91], [-2.09, -1.27, 6.91], [-4.18, -5.1, 7.52], [-4.18, -2.55, 7.44], [-10.44, -0.0, 9.06], [-2.09, -2.55, 9.07], [-4.18, -3.81, 9.76], [-4.18, -1.28, 9.76], [-2.09, -3.82, 11.24], [-2.09, -1.28, 11.24], [-4.18, -5.1, 11.97], [-4.18, -2.55, 11.98], [-2.09, -5.1, 13.44], [-2.09, -2.55, 13.45], [-4.17, -3.83, 14.22], [-4.16, -1.28, 14.22], [-2.08, -3.8, 15.65], [-2.07, -1.29, 15.69], [-4.15, -5.1, 16.41], [-4.14, -2.56, 16.43], [-10.42, 0.03, 17.91], [-2.07, -2.54, 18.05], [-4.16, -3.84, 18.6], [-4.18, -1.26, 18.56], [-2.09, 1.26, 6.91], [-6.26, -6.36, 6.91], [-4.18, -0.0, 7.52], [-8.35, -7.64, 7.44], [-2.09, -0.0, 9.06], [-6.26, -7.65, 9.07], [-4.18, 1.28, 9.76], [-8.35, -6.38, 9.76], [-6.26, -8.92, 11.24], [-6.26, -6.37, 11.24], [-4.18, 0.0, 11.97], [-4.18, 2.55, 11.98], [-2.09, 0.0, 13.44], [-6.26, -7.64, 13.45], [-4.17, 1.27, 14.2], [-8.37, -6.37, 14.22], [-6.24, -8.91, 15.64], [-6.27, -6.37, 15.65], [-4.16, 0.0, 16.37], [-4.18, 2.53, 16.42], [-2.09, 0.03, 17.88], [-6.26, -7.63, 17.91], [-4.18, 1.25, 18.59], [-8.34, -6.36, 18.53], [-10.44, -3.83, 6.91], [-10.44, -1.27, 6.91], [-8.35, 5.09, 7.52], [-4.18, -7.64, 7.44], [-10.44, -5.1, 9.06], [-10.44, -2.55, 9.07], [-4.18, -8.91, 9.76], [-4.18, -6.38, 9.76], [-10.44, -3.82, 11.24], [-10.44, -1.28, 11.24], [0.0, 0.0, 11.97], [-4.18, -7.64, 11.98], [-10.44, -5.1, 13.44], [-10.44, -2.55, 13.45], [-4.16, -8.92, 14.23], [-4.18, -6.37, 14.23], [-10.43, -3.79, 15.65], [-10.44, -1.26, 15.66], [-0.01, 0.01, 16.45], [-4.17, -7.62, 16.49], [-10.48, -5.04, 17.85], [-10.46, -2.52, 17.94], [-4.23, -8.88, 18.67], [-4.12, -6.32, 18.72], [-7.42, -4.14, 31.53], [-3.84, -3.52, 31.48], [-9.76, -1.28, 31.03], [-7.35, -2.2, 29.61], [-5.46, -4.85, 29.56], [-2.15, -4.11, 29.5], [-8.09, 0.08, 28.12], [-5.65, -2.8, 27.63], [-3.49, -5.55, 27.59], [-9.55, -1.08, 24.33], [-7.43, -4.04, 24.73], [-3.68, -3.54, 24.45], [-1.43, -3.75, 22.78], [-6.25, 1.91, 22.74], [-5.73, -4.6, 22.69], [-3.32, -5.51, 21.29], [-7.91, 0.2, 21.13], [-5.66, -2.71, 20.61], [-4.63, 2.66, 31.53], [-5.23, -6.92, 31.48], [-11.16, -4.68, 31.03], [-8.74, -5.59, 29.61], [-6.85, -8.25, 29.56], [-3.54, -7.51, 29.5], [-9.48, -3.32, 28.12], [-7.04, -6.2, 27.63], [-4.88, -8.95, 27.59], [-11.01, -4.62, 24.77], [-8.79, -7.34, 24.76], [-4.94, -6.85, 24.27], [-11.02, -2.83, 22.78], [-7.59, -2.32, 22.66], [-7.04, -7.78, 22.78], [-4.76, -8.81, 21.22], [-9.33, -3.23, 20.76], [-7.11, -6.01, 20.79], [-6.03, -0.74, 31.53], [-2.45, -0.12, 31.48], [-8.37, 2.12, 31.03], [-5.96, 1.2, 29.61], [-4.07, -1.46, 29.56], [-0.76, -0.71, 29.5], [-6.7, 3.48, 28.12], [-4.26, 0.6, 27.63], [-2.1, -2.16, 27.59], [-8.2, 2.3, 24.75], [-6.02, -0.56, 24.28], [-2.28, -0.05, 24.08], [-8.18, 4.21, 22.72], [-9.1, -5.33, 22.74], [-4.17, -1.66, 22.61], [-1.87, -1.94, 20.86], [-6.49, 3.61, 20.64], [-4.3, 0.77, 21.1]], "largest_force_eV_per_A": 0.051}, "notes_on_the_results": {"warnings": ["In the joined cell, through much of the slab of TaTe₂, some distances between neighbours have changed by about 0.3 Å beyond any strain, so it may no longer have the structure that is named."]}, "run_times": ["structure search with the learned potential PET-MAD and D3 (174 atoms): 243 s on 16 vCPUs (AMD EPYC).", "r²SCAN+rVV10 relaxation of a slab in our DFT code, 5 runs (54 to 174 atoms): 60 to 1,912 s each on 16 vCPUs (AMD EPYC, Intel Xeon).", "r²SCAN+rVV10 single point of a slab in our DFT code, 2 runs (174 atoms): 321 to 363 s each on 60 vCPUs (AMD EPYC).", "r²SCAN+rVV10 single point of a slab in our DFT code, 3 runs (54 to 120 atoms): 78 to 311 s each on 16 vCPUs (AMD EPYC, Intel Xeon)."]}